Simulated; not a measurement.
{"formula": "FePS", "space_group": "Pmn2_1", "property": "band gap", "method": {"name": "HSE06, without phonons or spin–orbit coupling", "program": "dft", "known_error": "In our tests HSE06 left no gap in two magnets that are measured to have one of about 1 eV or more."}, "notes": ["The calculation keeps the crystal's symmetry, so it could miss a gap that needs orbitals or charges to order, or atoms to pair.", "The remaining notes are on the crystal's structure and ground state.", "r²SCAN can give a metal moments that are too large, or that the real one lacks, and can choose the wrong order."], "structure": {"cell": {"a": 3.138, "b": 5.537, "c": 4.639}, "sites": [["Fe", "2a", 0, 0.2495, 0], ["P", "2a", 0, 0.6191, 0.1867], ["S", "2a", 0, 0.8722, 0.8239]], "relaxed_in": "r²SCAN", "starting_structure": "a calculated one from the Open Quantum Materials Database"}, "values": {"band_gap_eV": 0.0}, "measured": ["Measured on FePS (arsenopyrite type, P21/c): band gap 0.25 eV (ceramic, thermal gap, from data above 500 K, resistivity versus temperature).", "Measured on FePS (arsenopyrite type, P21/c): band gap 0.25 eV (ceramic, thermal gap, from resistivity above 500 K, resistivity vs temperature)."], "ground_state": {"method": "r²SCAN", "program": "dft", "energy_above_hull_meV_per_atom": 20, "band_gap_eV": 0.0, "magnetic_order": "antiferromagnetic"}, "notes_on_the_results": {"notes": ["The valence and conduction bands overlap, by at least 0.33 eV.", "The remaining notes are on the crystal's structure and ground state.", "The crystal lies 20 meV per atom above another structure of this formula, one from our own calculations in space group P2_1/c."]}, "run_times": {"this_property": ["HSE06 single point with band energies, 2 runs (12 atoms, 108 k-points, bands at 8 k-points, spin-polarised): 61 to 62 s each on 16 vCPUs (AMD EPYC).", "PBEsol+U single point, 4 runs (12 atoms, 18 k-points, spin-polarised): 7 to 10 s each on 4 vCPUs (AMD EPYC), summing to 33 s.", "PBEsol+U search for the lowest filling of the orbitals (12 atoms, 18 k-points, spin-polarised, light settings): 2.2 min on 4 vCPUs (AMD EPYC).", "PBEsol+U single point, 2 runs (12 atoms, 18 k-points, spin-polarised): 13 to 19 s each on 4 vCPUs (AMD EPYC).", "Together these used 46 vCPU-minutes."]}}